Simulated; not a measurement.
{"material": "amorphous SiO₂/largely crystalline HfO₂ with an oxide layer of 50% Mo and 50% Pm", "family": "dipole layers between amorphous silica and largely crystalline hafnia", "design": {"dopant": "Mo", "codopant": "Pm", "share": 50}, "added_cations_1e14_per_cm2": {"Mo": 3.63, "Pm": 3.63}, "method": "Learned potentials made this structure. NEP89 quenched the two films, and PET-MAD relaxed them, and then, with every mass set to 25 u, melted the middle of the stack at 5000 K, held it at 3200 K for 4.5 ps, cooled it to 1400 K in 9 ps and then to 100 K, and relaxed it. r²SCAN in our DFT code at 500 eV (PAW, Γ point, dipole correction) then relaxed it for up to 12 steps, towards 0.12 eV/Å. Atoms tagged 0 stayed where the potentials put them, and those tagged 2 moved as one body. The undoped stacks' and crystalline oxides' values were calculated beforehand in our DFT code, with the same PAW files. A threshold shift is the vacuum step of a blank, which is the same stack with a layer of HfO₂, less this stack's. The learned potential is poor for open 4f shells, so it melted La in place of Pm, and only the DFT relaxation tells the two apart. There Pm is trivalent, with its 4f electrons held in the core, so their levels are left out of the gap.", "check_against_measurements": "This method missed its check: for six elements, differences between mean shifts were 0.32 V off, where 0.25 was allowed and predicting no change gives 0.44. That supports a large change's direction, and not its size. The other quantities are unchecked. No measured shift was compared for Mo. No measured shift was compared for Pm.", "limits": "There is no silicon channel, gate metal or fixed charge, and the layer was put at the interface by hand. The potentials have no explicit long-range electrostatics. PET-MAD's energies favour large dipoles more than r²SCAN's do, so it probably exaggerates differences between layers. The slab's free faces can set its gap. The melt's height is fixed by an assumed volume for each oxide, which the added thickness mostly repeats.", "note": "This is one small glass. Its step scatters from glass to glass by 0.6 to 1.2 V, depending on the layer, so only the mean of many is a prediction. A state's shares are as our DFT code divides it among the atoms, and another division would give other shares.", "caution": "Some of these results are doubtful; see the notes after them.", "zero_of_the_shifts": "The blank only adds HfO₂ to HfO₂, which should shift nothing, yet its vacuum step lies 0.26 ± 0.05 V from that of the stack with no layer, for an unknown cause. So the zero of these shifts is unsure by about that much, and those from the blank were mostly more negative than the measured ones.", "threshold_shift_of_all_cells_V": {"mean": -0.366, "standard_error": 0.074, "cells": 124, "mean_from_the_stack_with_no_layer": -0.095}, "r2SCAN": {"vacuum_step_hafnia_less_silica_eV": -1.202, "slab_gap_eV": 3.103, "highest_filled_state_shares": {"Si": 0.0, "O": 0.93, "Hf": 0.04, "Pm": 0.0, "Mo": 0.02}, "lowest_empty_state_shares": {"Si": 0.0, "O": 0.4, "Hf": 0.02, "Pm": 0.01, "Mo": 0.56}, "threshold_shift_V": -0.326, "largest_force_left_eV_per_angstrom": 0.971, "dopants": {"Mo": {"effective_coordination_number": 4.04, "oxygen_bond_angstrom": 1.782, "share_of_its_oxygens_on_Si": 0.0, "share_of_its_oxygens_on_Hf": 0.31}, "Pm": {"effective_coordination_number": 5.84, "oxygen_bond_angstrom": 2.36, "share_of_its_oxygens_on_Si": 0.12, "share_of_its_oxygens_on_Hf": 0.5}}, "Si_O_Si_bridges": 47, "oxygens_on_one_Si": 2, "O_O_bonds": 0}, "structure_from_the_learned_potentials": {"cell_angstrom": [10.5, 10.5, 30.0], "elements": "Si O O O O O O O O O Si O Si O O Si Si Si O O O O Si O O O O O Si O O Si O O O Si Si O O O O O O O O Si O Si O O Si Si Si O Si Si Si Si O O Si O O Si O O O Si O O Si O O O Hf Hf Hf O O Hf Hf O O O O Hf O O O Hf O O Hf O O O Hf O O Hf Hf Hf O Hf O O O O Hf O Hf O O O Hf Hf O O O O Hf O Hf O Hf O O O O Hf O O O O O O O Hf O O O O Hf Hf O Pm O Mo O O O O O O O O Mo Mo Mo O Pm O O O O O Pm O O Pm", "tags": "10111111100010110000100100100100111111000100100010111111100011001100011121121111111122221112121212122121122122222111212221212212122211211121122211111111111111111111111111", "positions_angstrom": [[6.877, 4.365, 11.651], [1.604, 3.578, 8.614], [8.811, 1.557, 9.833], [2.968, 3.377, 10.759], [7.857, 5.592, 11.957], [8.111, 9.595, 9.696], [7.31, 0.423, 11.799], [6.072, 4.604, 10.236], [5.58, 9.381, 10.555], [5.848, 6.997, 8.977], [1.526, 3.075, 7.081], [8.261, 9.441, 5.35], [8.407, 1.568, 11.421], [1.726, 1.472, 7.016], [9.977, 7.036, 11.821], [0.891, 6.756, 11.09], [8.939, 3.014, 5.996], [4.393, 4.19, 7.023], [9.164, 0.213, 7.473], [5.529, 4.785, 5.965], [4.208, 1.101, 10.352], [5.599, 0.946, 6.179], [9.341, 0.075, 5.856], [0.666, 10.496, 10.155], [7.541, 5.536, 7.534], [2.897, 3.779, 6.418], [8.859, 1.92, 15.442], [0.413, 10.182, 5.594], [8.28, 0.438, 8.794], [2.085, 1.187, 11.995], [4.138, 5.215, 8.256], [7.196, 8.347, 5.982], [0.981, 5.261, 10.485], [7.591, 8.211, 11.809], [0.468, 2.708, 10.722], [0.626, 1.19, 11.264], [1.506, 9.273, 9.46], [5.91, 4.344, 12.943], [1.435, 9.415, 7.834], [3.192, 10.084, 5.945], [8.231, 4.339, 5.293], [9.788, 1.119, 12.196], [5.116, 2.912, 7.719], [6.744, 0.899, 8.508], [8.416, 6.768, 9.704], [7.1, 5.345, 5.975], [7.702, 2.66, 7.02], [7.386, 6.855, 8.478], [3.004, 9.295, 10.067], [7.171, 6.848, 5.294], [1.51, 3.791, 10.169], [4.992, 5.713, 9.612], [3.417, 1.972, 11.444], [7.751, 3.002, 11.719], [4.369, 10.094, 9.776], [8.457, 6.928, 11.32], [7.123, 9.521, 10.993], [1.708, 10.411, 6.577], [7.702, 8.119, 7.512], [9.097, 1.572, 5.204], [4.57, 3.692, 13.533], [2.026, 6.852, 12.218], [4.488, 10.1, 8.174], [6.295, 1.896, 7.317], [0.95, 7.82, 9.868], [0.209, 5.293, 14.651], [5.653, 8.899, 6.0], [4.717, 10.113, 6.565], [10.487, 3.394, 6.507], [3.272, 4.632, 13.132], [3.495, 6.207, 12.481], [4.127, 6.123, 10.93], [4.593, 6.071, 24.795], [2.84, 6.213, 20.827], [6.438, 6.138, 19.084], [6.032, 9.574, 23.269], [1.702, 2.748, 18.94], [2.949, 2.486, 17.414], [5.407, 6.033, 21.079], [9.813, 0.843, 20.745], [4.077, 7.886, 20.831], [2.926, 5.077, 16.235], [5.292, 4.234, 19.288], [0.065, 7.773, 19.225], [2.151, 6.073, 24.744], [0.781, 2.573, 23.263], [9.844, 9.572, 24.795], [4.917, 0.824, 22.977], [7.863, 9.9, 15.084], [6.759, 2.69, 19.38], [0.29, 9.581, 21.231], [10.166, 7.823, 22.981], [6.748, 9.279, 19.258], [4.918, 7.822, 22.982], [0.302, 4.234, 19.333], [10.167, 4.324, 22.979], [4.421, 0.786, 20.822], [2.151, 2.573, 24.737], [0.153, 5.831, 17.391], [8.697, 4.321, 24.372], [6.034, 2.572, 23.274], [9.464, 4.151, 20.784], [9.844, 6.072, 24.795], [9.44, 7.989, 20.813], [2.531, 7.353, 18.348], [4.917, 4.321, 22.981], [2.193, 0.82, 22.782], [0.516, 1.042, 19.149], [0.782, 6.074, 23.269], [2.151, 9.576, 24.742], [3.445, 4.32, 24.37], [7.402, 2.575, 24.751], [7.445, 4.318, 22.788], [8.41, 2.35, 20.62], [3.976, 4.413, 20.801], [1.335, 6.104, 19.3], [7.445, 0.828, 22.788], [3.151, 2.359, 20.381], [7.444, 7.822, 22.787], [4.592, 9.572, 24.793], [3.445, 0.821, 24.367], [7.846, 4.615, 19.541], [6.031, 6.071, 23.271], [5.951, 7.984, 15.337], [3.446, 7.821, 24.371], [7.402, 9.576, 24.742], [5.184, 7.878, 19.204], [2.195, 4.324, 22.783], [5.633, 9.474, 21.204], [8.696, 7.822, 24.371], [9.845, 2.571, 24.792], [10.166, 0.822, 22.977], [0.396, 2.769, 17.094], [0.37, 2.606, 21.236], [4.592, 2.57, 24.796], [2.577, 9.171, 13.91], [4.642, 0.41, 14.65], [4.358, 4.05, 17.322], [7.402, 6.074, 24.744], [10.391, 6.072, 21.134], [3.209, 9.684, 20.311], [2.194, 7.822, 22.787], [0.782, 9.573, 23.267], [8.698, 0.822, 24.372], [8.777, 7.322, 15.593], [1.545, 9.417, 18.416], [2.836, 4.541, 19.005], [10.423, 6.57, 15.827], [1.164, 7.772, 15.771], [10.202, 10.324, 16.87], [4.643, 3.35, 15.107], [7.419, 7.734, 17.839], [5.599, 2.614, 21.195], [8.508, 9.868, 20.095], [6.022, 2.799, 17.423], [3.093, 9.638, 16.618], [2.972, 10.418, 14.984], [9.635, 1.483, 16.944], [7.356, 8.565, 16.099], [4.347, 2.295, 12.712], [6.441, 1.373, 15.713], [8.308, 1.671, 18.114], [1.744, 1.21, 14.899], [5.378, 5.832, 17.323], [4.236, 6.921, 13.665], [6.635, 9.955, 17.272], [3.753, 7.196, 15.969], [5.816, 0.769, 19.398], [7.656, 7.422, 20.192], [1.768, 3.507, 15.198]]}, "structure_after_r2SCAN": {"cell_angstrom": [10.5, 10.5, 30.0], "elements": "Si O O O O O O O O O Si O Si O O Si Si Si O O O O Si O O O O O Si O O Si O O O Si Si O O O O O O O O Si O Si O O Si Si Si O Si Si Si Si O O Si O O Si O O O Si O O Si O O O Hf Hf Hf O O Hf Hf O O O O Hf O O O Hf O O Hf O O O Hf O O Hf Hf Hf O Hf O O O O Hf O Hf O O O Hf Hf O O O O Hf O Hf O Hf O O O O Hf O O O O O O O Hf O O O O Hf Hf O Pm O Mo O O O O O O O O Mo Mo Mo O Pm O O O O O Pm O O Pm", "tags": "10111111100010110000100100100100111111000100100010111111100011001100011121121111111122221112121212122121122122222111212221212212122211211121122211111111111111111111111111", "positions_angstrom": [[6.889, 4.375, 11.594], [1.604, 3.578, 8.614], [8.798, 1.58, 9.814], [2.97, 3.454, 10.732], [7.922, 5.554, 11.9], [8.111, 9.596, 9.694], [7.311, 0.407, 11.781], [6.065, 4.616, 10.197], [5.56, 9.396, 10.539], [5.848, 6.997, 8.977], [1.526, 3.075, 7.081], [8.261, 9.441, 5.35], [8.387, 1.561, 11.401], [1.726, 1.472, 7.016], [9.976, 7.078, 11.825], [0.889, 6.86, 11.073], [8.939, 3.014, 5.996], [4.393, 4.19, 7.023], [9.164, 0.213, 7.473], [5.529, 4.785, 5.965], [4.259, 1.172, 10.359], [5.599, 0.946, 6.179], [9.341, 0.075, 5.856], [0.638, 10.636, 10.056], [7.541, 5.536, 7.534], [2.897, 3.779, 6.418], [9.114, 2.579, 15.243], [0.413, 10.182, 5.594], [8.28, 0.438, 8.794], [2.072, 1.254, 11.891], [4.138, 5.215, 8.256], [7.196, 8.347, 5.982], [1.033, 5.376, 10.441], [7.555, 8.184, 11.78], [0.435, 2.848, 10.75], [0.606, 1.296, 11.206], [1.482, 9.37, 9.458], [5.904, 4.436, 12.864], [1.435, 9.415, 7.834], [3.192, 10.084, 5.945], [8.231, 4.339, 5.293], [9.785, 1.155, 12.15], [5.116, 2.912, 7.719], [6.744, 0.899, 8.508], [8.434, 6.776, 9.686], [7.1, 5.345, 5.975], [7.702, 2.66, 7.02], [7.386, 6.855, 8.478], [2.969, 9.407, 10.082], [7.171, 6.848, 5.294], [1.511, 3.882, 10.158], [4.99, 5.725, 9.584], [3.411, 2.046, 11.414], [7.698, 2.981, 11.705], [4.362, 10.152, 9.782], [8.465, 6.931, 11.302], [7.102, 9.511, 10.979], [1.708, 10.411, 6.577], [7.702, 8.119, 7.512], [9.097, 1.572, 5.204], [4.529, 3.88, 13.454], [2.043, 7.044, 12.169], [4.488, 10.1, 8.174], [6.295, 1.896, 7.317], [0.891, 7.938, 9.874], [0.263, 5.672, 14.576], [5.653, 8.899, 6.0], [4.717, 10.113, 6.565], [10.487, 3.394, 6.507], [3.254, 4.851, 13.042], [3.519, 6.402, 12.386], [4.105, 6.205, 10.848], [4.582, 6.925, 24.511], [2.857, 6.984, 20.731], [6.478, 6.946, 18.808], [6.02, 10.428, 22.985], [1.725, 3.622, 18.794], [3.038, 3.292, 17.305], [5.426, 6.896, 20.758], [9.861, 1.677, 20.484], [4.016, 8.706, 20.353], [3.078, 5.822, 15.993], [5.311, 5.029, 19.034], [0.117, 8.651, 18.961], [2.14, 6.927, 24.46], [0.77, 3.427, 22.979], [9.832, 10.426, 24.511], [4.906, 1.678, 22.693], [8.038, 10.624, 14.911], [6.827, 3.524, 19.126], [0.366, 10.435, 20.943], [10.155, 8.677, 22.697], [6.82, 10.081, 18.984], [4.907, 8.676, 22.698], [0.272, 5.102, 19.055], [10.156, 5.178, 22.695], [4.509, 1.628, 20.521], [2.14, 3.427, 24.453], [0.514, 6.804, 17.144], [8.686, 5.175, 24.088], [6.023, 3.426, 22.99], [9.478, 5.0, 20.511], [9.832, 6.926, 24.511], [9.478, 8.86, 20.533], [2.756, 8.306, 18.573], [4.906, 5.175, 22.697], [2.182, 1.674, 22.498], [0.545, 1.854, 18.868], [0.771, 6.927, 22.985], [2.14, 10.43, 24.458], [3.434, 5.174, 24.085], [7.391, 3.429, 24.467], [7.434, 5.172, 22.504], [8.481, 3.187, 20.338], [3.994, 5.261, 20.565], [1.368, 6.96, 19.163], [7.434, 1.682, 22.504], [3.21, 3.233, 20.192], [7.433, 8.676, 22.503], [4.581, 10.426, 24.509], [3.434, 1.675, 24.083], [7.883, 5.445, 19.288], [6.02, 6.925, 22.987], [6.123, 8.655, 15.034], [3.435, 8.675, 24.086], [7.391, 10.43, 24.458], [5.305, 8.718, 18.866], [2.184, 5.178, 22.499], [5.621, 10.319, 20.899], [8.685, 8.676, 24.087], [9.834, 3.425, 24.508], [10.155, 1.676, 22.693], [0.512, 3.562, 16.918], [0.441, 3.459, 20.93], [4.581, 3.424, 24.512], [3.278, 9.852, 13.699], [4.983, 1.08, 14.98], [4.478, 4.801, 17.061], [7.391, 6.928, 24.46], [10.446, 6.928, 20.865], [3.235, 10.626, 19.958], [2.183, 8.676, 22.503], [0.771, 10.427, 22.983], [8.686, 1.676, 24.088], [9.028, 8.041, 15.327], [1.617, 10.252, 18.268], [2.809, 5.413, 18.813], [10.653, 7.177, 15.472], [1.461, 8.194, 14.998], [10.468, 11.03, 16.653], [4.596, 3.794, 15.054], [7.556, 8.453, 17.562], [5.69, 3.426, 20.923], [8.558, 10.707, 19.878], [6.26, 3.724, 17.173], [3.046, 10.135, 16.421], [3.286, 11.087, 14.898], [9.857, 2.173, 16.771], [7.534, 9.216, 15.824], [4.264, 2.43, 12.734], [6.788, 2.089, 15.756], [8.397, 2.328, 17.814], [2.064, 1.875, 14.668], [5.435, 6.625, 17.048], [4.37, 7.155, 13.472], [6.771, 10.646, 17.019], [3.926, 7.857, 15.57], [5.877, 1.613, 19.068], [7.713, 8.258, 19.923], [1.951, 4.118, 15.144]]}, "notes_on_the_results": {"known_limit": "Where our DFT code holds a lanthanide's 4f shell in the core, it uses pslibrary's PAW files with an added f projector. That projector was set by agreement with VASP, so a repeat in VASP isn't wholly independent. "}, "run_times": ["melt and quench of 2 cells with the learned potential PET-MAD, 64 runs (170 atoms): 2,472 to 7,018 s each on 4 vCPUs (AMD EPYC, Intel Xeon).", "r²SCAN relaxation in our DFT code, 126 runs (170 atoms): 130 to 1,284 s each on 16 vCPUs (AMD EPYC, Intel Xeon).", "HSE06 single point in our DFT code, 4 runs (170 atoms): 498 to 1,972 s each on 16 vCPUs (AMD EPYC, Intel Xeon)."]}